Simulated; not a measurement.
{"formula": "BaSrSeS", "space_group": "R3m", "property": "effective masses", "method": {"name": "r²SCAN+rVV10 without spin–orbit coupling or phonons, as the bare bands' conductivity masses, averaged over each edge's carriers at 300 K", "program": "The DFT code and BoltzTraP2 26.3.1", "known_error": "In our tests against HSE06 with spin–orbit coupling, r²SCAN's mean masses were 8% off for the electrons of 12 semiconductors and 13% off for the holes of nine, which were mostly too light."}, "notes": ["A carrier's mass is the harmonic mean over directions.", "The distance to the next band is the least at one k-point, among the states within 0.1 eV of the edge.", "Spin–orbit coupling splits a degenerate valence top, and can make the holes' density-of-states mass lighter.", "Coordinates of k are in the reciprocal axes of the conventional cell.", "The remaining notes are on the crystal's structure and ground state.", "The gap in r²SCAN+rVV10 is typically 20 to 30% too narrow, by our tests."], "structure": {"cell": {"a": 4.46, "c": 21.925}, "sites": [["Ba", "3a", 0, 0, 0], ["Sr", "3a", 0, 0, 0.4946], ["Se", "3a", 0, 0, 0.2424], ["S", "3a", 0, 0, 0.7516]], "relaxed_in": "r²SCAN+rVV10", "starting_structure": "a calculated one from the Alexandria database"}, "values": {"electron_mass_mₑ": 0.42, "electron_masses_by_direction_mₑ": {"in the ab plane": 0.42, "along c": 0.43}, "electron_density_of_states_mass_mₑ": 1.0, "effective_density_of_conduction_states_at_300_K_per_cm3": 2.7e+19, "conduction_bottom_at": "zone-boundary point k = (0, 0.5, 1)", "distance_to_the_next_conduction_band_eV": 2.72, "hole_mass_mₑ": 0.96, "hole_masses_by_direction_mₑ": {"in the ab plane": 0.96, "along c": 0.95}, "hole_density_of_states_mass_mₑ": 1.8, "effective_density_of_valence_states_at_300_K_per_cm3": 5.8e+19, "valence_top_at": "Γ", "distance_to_the_next_valence_band_eV": 0.0}, "ground_state": {"method": "r²SCAN+rVV10", "program": "dft", "energy_above_hull_meV_per_atom": 29, "magnetic_order": "none"}, "notes_on_the_results": {"notes": ["Two bands meet at the valence top."]}, "run_times": {"this_property": ["r²SCAN+rVV10 single point with band energies, 4 runs (4 atoms, 108 k-points): from 10 s (bands at 58 k-points) to 17 s (bands at 253 k-points) on 4 vCPUs (AMD EPYC), summing to 53 s.", "r²SCAN+rVV10 single point with band energies, 2 runs (4 atoms, 108 k-points, bands at 320 k-points): 7 to 13 s each on 16 vCPUs (AMD EPYC).", "BoltzTraP2, band interpolation and Boltzmann transport (4 atoms, 4 bands, 721 irreducible k-points): 35 s on 4 vCPUs (Intel Xeon).", "Together these used 11 vCPU-minutes."]}}